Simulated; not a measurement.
{"formula": "Nb9O21(PO4)", "space_group": "I-4", "property": "point defect", "of": {"defect": "F on O's site", "site": ["O", "8g", 0.1753, 0.7799, 0.0175]}, "method": {"name": "DD-RSH-CAM supercell at one k-point, with the atoms held where r²SCAN left them after a search in PBEsol, and corrected for its size", "program": "VASP 6.6.1, with our DFT code for the band gap and the permittivities, and pydefect 0.10.1 for the correction", "known_error": "Seventeen donors' levels were 0.19 eV from measured ones on average, but the six deeper than 0.1 eV were 0.4 off and the worst 1.7."}, "notes": ["The remaining notes are on the crystal's structure and ground state.", "The gap in r²SCAN is typically 20 to 30% too narrow, by our tests."], "caution": "Some of these results are doubtful; see the notes after them.", "values": {"stable_charges": null, "transition_levels": null}, "structure": {"cell": {"a": 15.671, "c": 3.823}, "sites": [["Nb", "2a", 0, 0, 0], ["Nb", "8g", 0.1093, 0.2181, -0.0068], ["Nb", "8g", 0.1131, 0.6709, -0.0036], ["P", "2c", 0, 0.5, 0.25], ["O", "2b", 0, 0, 0.5], ["O", "8g", 0.0106, 0.7198, -0.0097], ["O", "8g", 0.0508, 0.4352, 0.469], ["O", "8g", 0.053, 0.116, -0.0023], ["O", "8g", 0.1128, 0.252, 0.4912], ["O", "8g", 0.1554, 0.3553, -0.0095], ["O", "8g", 0.1753, 0.7799, 0.0175]], "relaxed_in": "r²SCAN", "starting_structure": "a measured one from the Crystallography Open Database"}, "ground_state": {"method": "r²SCAN", "program": "our DFT code", "energy_above_hull_meV_per_atom": 0, "magnetic_order": "none"}, "notes_on_the_results": {"notes": ["By its imaginary polar vibration the perfect crystal would distort at 0 K, and these numbers are for the undistorted form.", "Charges from +1 to −1 were calculated, in a supercell of 105 atoms whose images lie 11.5 Å apart. There, at one mean-value k-point, away from Γ, VASP relaxed twelve defect structures with PBEsol, and then, with r²SCAN, the best at each charge that the defect held. A relaxation stops, often at its first step in the second functional, once it is predicted to gain under 4 meV more in the first or 8 meV in the second, and that gain is counted. One that runs out of steps may have up to 50 meV left. The size correction (after Kumagai and Oba) uses a static permittivity taken as 49 to over 200 by axis. In our DFT code's perturbation theory with r²SCAN a polar vibration is imaginary, at 150i cm⁻¹, so the crystal has no static permittivity of its own, and that vibration is taken as real and very soft. Of three sites it is on the one that is lowest at a charge of +1, by 0.18 and 0.74 eV in PBEsol. Its other charges were started only there, and on another site its levels may differ. Of the seven sites that O has, only three were calculated.", "VASP then ran DD-RSH-CAM on two of the defect's structures and on the perfect cell, with the atoms held. Those are the states that were stable in r²SCAN or might become so, and the hybrid hasn't tested any other charge. The valence-band top is the perfect cell's highest level, moved by r²SCAN's step from its k-point to the true top, and the gap of 4.8 eV is DD-RSH-CAM's by our DFT code. DD-RSH-CAM's share of exact exchange falls from 100% at short range to 20% at long range, which is the inverse of the crystal's electronic permittivity, and is half way between at 0.4 Å. Where a band edge is made of d levels whose shell isn't full, DD-RSH-CAM's gap can be far too wide: by 1 to 3 eV in the monoxides from MnO to NiO (Liu et al., 2020, J. Phys.: Condens. Matter 32, 015502). In our tests it is 0.7 eV too wide in TiO₂, whose shell is empty, and in LiCoO₂, whose cobalt has no moment, it is 6.5 eV where HSE06 gives 4.2.", "Its levels in DD-RSH-CAM aren't settled, since at a charge of 0 a carrier has a wide orbital, which in so small a cell gains up to 0.3 eV too much by exchange with itself.", "Counting from the valence-band top, the study from r²SCAN's energies, in HSE06's gap of 3.7 eV, has (+1/0) shallow, under 0.01 eV from the conduction-band bottom by a hydrogen-like model.", "These further numbers aren't settled. By DD-RSH-CAM's own states, at +1 and 0, (+1/0) lies 0.58 eV below the conduction-band bottom. The energy of so spread an electron depends on the cell. At its one k-point, the perfect crystal's lowest empty level lies 0.00 eV above the conduction-band bottom, and the electron gains up to 0.32 eV by exchange with itself.", "Another form of this crystal is 1 meV per atom lower, so this one may be unstable to a distortion that this supercell can't hold."]}, "run_times": {"this_property": ["Our DFT code, r²SCAN DFPT permittivity and Born charges with their ground state (35 atoms, 40 k-points, further k-points of its own for the field's response): 40 s on 16 vCPUs (AMD EPYC).", "Our DFT code, RPA@r²SCAN dielectric matrix at one q-point with its ground state (35 atoms, 3 k-points, 1,958 empty bands, 150 eV screening cutoff): 3.3 min on 16 vCPUs (AMD EPYC).", "Our DFT code, DD-RSH-CAM single point (35 atoms, 24 k-points): 4.0 min on 16 vCPUs (AMD EPYC).", "Our DFT code, DD-RSH-CAM's screened stand-in single point with band energies (35 atoms, 24 k-points, bands at 4 k-points): 6.6 min on 16 vCPUs (AMD EPYC).", "Our DFT code, r²SCAN single point (35 atoms, 24 k-points): 21 s on 4 vCPUs (AMD EPYC).", "Our DFT code, HSE06 single point with band energies (35 atoms, 24 k-points, bands at 4 k-points): 5.2 min on 16 vCPUs (AMD EPYC).", "Our DFT code, r²SCAN single point with band energies (35 atoms, 40 k-points, bands at 4 k-points): 15 s on 16 vCPUs (AMD EPYC).", "Our DFT code, r²SCAN DFPT Γ-point phonons, permittivity and Born charges with their ground state (35 atoms, 40 k-points, further k-points of its own for the field's response): 3.6 min on 16 vCPUs (AMD EPYC).", "pydefect, finite-size charge corrections, 13 runs: 2 to 4 s each on 4 vCPUs (AMD EPYC), summing to 41 s.", "Its runs, timed or not, include those on the perfect crystal, and the semilocal search for the defect's structures."]}}